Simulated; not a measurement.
{"property": "core-level binding energies and their shifts (XPS)", "surface": "bare β-Si₃N₄(0001)", "species": "SiH2I2 (diiodosilane), adsorbed whole. 2 of its I are each bonded to 1 Si of the surface.", "structure_from": "r²SCAN+rVV10 in our DFT code relaxed it, after a search with a learned potential. It's the lowest structure found in which the adsorbate stays whole, but the search also met a lower product of a reaction. In that functional it lies at -1.47 eV from the clean slab and the free adsorbate.", "series": ["Core levels after adsorption of the disubstituted silanes, SiH2X2, on bare β-Si₃N₄(0001), changing the group X", "Core levels after adsorption of SiH2I2 on β-Si₃N₄(0001), changing how the surface is ended"], "slab": "The slab was cut from the bulk crystal, with five atomic planes. Its lowest layers are held at the bulk's places, and their cut bonds are capped with H. Its top was annealed with the learned potential PET-MAD-S 1.6, and r²SCAN+rVV10 then chose among several forms. Here its cell has 46 Si, 60 N, 20 H and 2 I in all, on 1.50 nm², which makes 0.67 of the added species per nm². This is the cleaved face, whose threefold Si and twofold N atoms have states in the gap. The crystal's own narrow channels run straight through the slab, to its held back. The clean face is metastable, as a rearranged form of a slab of 123 atoms lies about 1.5 eV lower in r²SCAN+rVV10.", "definition": "A binding energy is the energy that takes one electron out of that atom's core shell, with the other electrons relaxed and the nuclei held, as in the main line of an X-ray photoelectron spectrum (XPS). It counts from the clean face's vacuum level, with the substrate's own lines held where they are on the clean face, as spectra are aligned in practice. A measured spectrum counts from the sample's Fermi level, and so lies several eV lower, so it's the distances between the lines here, the substrate's included, that compare with one. A shift is this line less the other, so that a positive one is a higher binding energy. Its initial-state part is the change in the depth of the shell's Kohn–Sham level without a hole, and its final-state part is the rest, which is negative where the hole is better screened. Satellites, multiplets and vibrations are left out.", "method": "Plane-wave PAW DFT in VASP 6.6.1, in r²SCAN, HSE06 and PBEsol, all on that one structure, with a cutoff of 450 eV, real-space projectors, Gaussian smearing of 0.05 eV, the Γ point, and the Coulomb kernel cut off across the vacuum. The PAW files are Si_GW, N_GW, H and I. Each energy is the difference of two self-consistent total energies, with and without the hole (ΔSCF). The hole is spherical and has no spin, and the rest of the core is frozen. The runs have no spin. The electron leaves the slab. Our own classical correction turns the thin slab, with a hole in every cell, into a thick solid with one hole. It treats the hole as a charge in a layered dielectric (after Komsa and Pasquarello, Phys. Rev. Lett. 110, 095505, 2013), whose permittivity is the slab's own answer to a field in r²SCAN. With a hole the bands' fillings are held, with few or no empty bands, so VASP's warnings of too few bands and of their order are expected. The energy is minimised until a step gains under 3 meV, or for at most 16 steps (twice, if those still gain over 30), in PBEsol from the ground state's orbitals, and then in each other functional from the last one's. That aims at the state which grows out of the ground state, though where the hole pulls an empty level down, electrons can drift into it. Charges are Bader's, from critic2, and count the hole's own. They're only a rough guide to a shift, since a hole makes its atom's basin swell, and the border between two atoms of one element moves easily. So a species' gain of Bader electrons overstates what the hole draws from the slab, most of all where its atom is bonded to the surface. A bond here is a distance within about 0.4 Å of the sum of two covalent radii.", "scale": "The calculation gives only differences, so each functional is made to match one measured line of each element, which no shift depends on: Si 2p3/2 at 107.1 eV in SiH4 gas (our estimate from the 107.3 eV that Ozaki et al., 2016 give for Si 2p, which we take for the doublet's centre); I 3d5/2 at 627.56 eV in HI gas (as given by Beach, 1985); N 1s at 405.52 eV in NH3 gas (as given by Jana and Herbert, 2023).", "known_errors": "Our lab check was on OH, water and small molecules on oxides, half of them on TiO₂. r²SCAN missed 14 measured shifts between two lines of one element in one sample by 0.30 eV on average, or 11% of their mean size (HSE06 by 0.31 eV and PBEsol by 0.29 eV), and by 1.1 at most, and had the right sign in 14 of the 14 of 0.2 eV or more. It missed 4 distances between lines of unlike elements by 0.34 eV on average, or 0.16% (HSE06 by 0.26 eV and PBEsol by 0.53 eV), and by 0.5 at most. That met our own marks. It had no case like this one, with such a species on this sort of substrate, so these values' errors may be larger. On the molecules by which we chose the PAW files, r²SCAN's shifts differed on average from those of all-electron PySCF, whose whole core relaxes, by 0.18 eV for Si (7%; 6 molecules; 0.11 eV in the final-state part alone), 0.05 eV for I (1%; 3 molecules; 0.32 eV in the final-state part alone) and 0.04 eV for N (1%; 8 molecules; 0.02 eV in the final-state part alone). In tests on a few insulators and semiconductors, a line moved by 0.03 eV on average and 0.16 at most with the holes twice as far apart, at the same coverage (21 holes, in PBEsol); by 0.03 eV on average and 0.10 at most with a thicker slab (9 holes, in PBEsol); by 0.01 eV on average and 0.08 at most with a finer k-mesh (15 holes, in PBEsol); by 0.03 eV on average and 0.13 at most with a cutoff of 600 eV and exact projectors (9 holes, in r²SCAN). Between our thin slabs of one compound, the distance of the substrate's own lines from each other varies by up to about 0.4 eV (0.7 in SrTiO₃). No shift of a surface species from a free molecule was checked against measurements, and such a one also has the error of the face's vacuum level. The lines are for this coverage, and include the field of the species in the other cells. In three PBEsol tests outside metals, a quarter of the coverage moved a line by 0.14 to 0.37 eV, or 14 to 27% of the species' change to the vacuum level. A line also depends on its structure: bonds 0.02 Å shorter moved one molecule's Hf 4f by 0.22 eV.", "substrate": {"about": "Its own lines are of a hole on one atom near the clean slab's middle, which is only 3 Å under its outermost atoms, moved by their initial-state shifts to the mean of that element's atoms there.", "binding_energy_eV": {"Si 2p3/2": {"r²SCAN": 106.81, "HSE06": 106.81, "PBEsol": 106.73}, "N 1s": {"r²SCAN": 402.64, "HSE06": 402.66, "PBEsol": 402.81}}, "standard_deviation_of_those_atoms'_levels_in_r²SCAN_eV": {"Si": 0.15, "N": 0.25}, "electronic_permittivity_in_the_slab's_middle_in_r²SCAN": 4.3, "change_of_the_vacuum_level_from_the_clean_face's_in_r²SCAN_eV": -1.1}, "lines": [{"line": "Si 2p3/2", "atom": "Si1", "which_is": "Si in SiH2I2, bonded to 2 H and 2 I", "atoms_like_it_with_itself": 1, "bond_lengths_ang": {"H": [1.47, 1.48], "I": [2.49, 2.51]}, "height_over_the_clean_face's_outermost_heavy_atom_ang": 2.9, "binding_energy_eV": {"r²SCAN": 107.84, "HSE06": 108.0, "PBEsol": 107.71}, "shifts": [{"from": "the substrate's own line", "eV": {"r²SCAN": 1.03, "HSE06": 1.19, "PBEsol": 0.98}, "initial-state_part_in_r²SCAN_eV": 1.56, "final-state_part_in_r²SCAN_eV": -0.53}, {"from": "free SiH2I2's Si bonded to 2 H and 2 I", "eV": {"r²SCAN": -0.18, "HSE06": -0.07, "PBEsol": -0.26}, "initial-state_part_in_r²SCAN_eV": 1.34, "final-state_part_in_r²SCAN_eV": -1.52}], "in_r²SCAN": {"bader_charge_without_and_with_the_hole_e": [2.22, 0.94], "species'_gain_of_bader_electrons_with_the_hole": 0.37, "correction_for_the_hole's_images_already_included_eV": 2.17}}, {"line": "I 3d5/2", "atom": "I2", "which_is": "I in SiH2I2, bonded to Si, and to Si of the surface", "atoms_like_it_with_itself": 2, "bond_lengths_ang": {"Si": [2.49], "surface Si": [2.74]}, "height_over_the_clean_face's_outermost_heavy_atom_ang": 1.9, "binding_energy_eV": {"r²SCAN": 627.03, "HSE06": 627.05, "PBEsol": 626.95}, "shifts": [{"from": "free SiH2I2's I bonded to Si", "eV": {"r²SCAN": 0.39, "HSE06": 0.41, "PBEsol": 0.3}, "initial-state_part_in_r²SCAN_eV": 1.93, "final-state_part_in_r²SCAN_eV": -1.54}], "in_r²SCAN": {"bader_charge_without_and_with_the_hole_e": [-0.38, 0.1], "species'_gain_of_bader_electrons_with_the_hole": 0.29, "correction_for_the_hole's_images_already_included_eV": 2.13}}, {"line": "Si 2p3/2", "atom": "Si3", "which_is": "surface Si bonded to 3 N, and to I of the species", "atoms_like_it_with_itself": 2, "bond_lengths_ang": {"N": [1.61, 1.72, 1.76], "species I": [2.74]}, "height_over_the_clean_face's_outermost_heavy_atom_ang": -0.4, "binding_energy_eV": {"r²SCAN": 106.89, "HSE06": 107.0, "PBEsol": 106.81}, "shifts": [{"from": "the substrate's own line", "eV": {"r²SCAN": 0.08, "HSE06": 0.19, "PBEsol": 0.09}, "initial-state_part_in_r²SCAN_eV": 0.29, "final-state_part_in_r²SCAN_eV": -0.21}], "in_r²SCAN": {"bader_charge_without_and_with_the_hole_e": [2.88, 2.59], "range_of_the_like_atoms'_initial-state_shifts_from_this_one_eV": [0.0, 0.07], "correction_for_the_hole's_images_already_included_eV": 1.94}}], "agreement_of_the_functionals": {"shifts_whose_sign_they_agree_on": 2, "shifts_whose_sign_they_disagree_on": 0, "other_shifts_within_0.1_eV_of_zero_in_one_or_more": 2, "their_mean_span": "0.15 eV, or 36% of the shifts' mean size"}, "clean_face's_top_atoms'_binding_energies_in_r²SCAN_eV": ["Si bonded to 3 N, 0.5 Å deep: 107.24", "Si bonded to 4 N, 1.6 Å deep: 106.64"], "structure": {"about": "In Å, with z along the outward normal. The atoms with lines are numbered, and the rest of the species and the slab's nearest atoms follow.", "cell_ang": [[13.158, 0.0, 0.0], [-6.579, 11.395, 0.0], [0.0, 0.0, 22.0]], "atoms": ["Si1 0.00 0.00 0.00", "I2 -0.24 -2.25 -1.04", "Si3 -1.32 -1.13 -3.30", "H 0.35 -0.24 1.42", "H -1.27 0.73 -0.16", "I 1.85 1.45 -0.90", "N -2.93 -1.06 -3.16", "N -0.68 -1.99 -4.64", "N -0.50 0.39 -3.00", "Si 1.24 0.42 -3.31", "Si -1.20 -1.20 -6.10", "Si -3.85 -1.00 -4.55", "Si -1.30 1.83 -3.45", "N -0.49 -4.40 -3.16", "Si -0.02 -3.59 -4.58", "N 3.65 2.79 -3.15", "N -2.92 -1.05 -6.08", "N -0.49 0.39 -6.08", "N 2.00 -1.00 -3.19", "N -2.46 1.72 -4.67"]}, "run_times": ["the ground state of a slab in VASP, in PBEsol and then r²SCAN and then HSE06, with its answer to a field (128 atoms): 1,322 s on 16 vCPUs (AMD EPYC).", "a core hole of a slab in VASP, in PBEsol and then r²SCAN and then HSE06, 3 runs (128 atoms): 703 to 866 s each on 16 vCPUs (AMD EPYC, Intel Xeon)."]}